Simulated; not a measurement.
{"formula": "BiInTa2O8", "space_group": "P-1", "property": "Seebeck coefficient against doping and temperature", "of": {"carriers": "electrons"}, "method": {"name": "Boltzmann equation at a constant relaxation time, on HSE06's bands with spin–orbit coupling, as our own script fitted them to its levels and r²SCAN's", "program": "The DFT code and BoltzTraP2 26.3.1", "known_error": "In our only tests with gaps over 1 eV in r²SCAN, on three oxides and TiCoSb, whose gaps reach 2.2 eV, it fell short of all 14 measured coefficients, typically by a third."}, "notes": ["BoltzTraP2 interpolated the bands from 295 k-points that symmetry leaves distinct, and misses further points near the edges by about 1 meV.", "Each mass is that of one parabolic band with as many electrons and the same conductivity or Seebeck coefficient.", "The values without an axis are for grains of all orientations side by side. In so low a symmetry the axes are the conductivity's principal ones, which are found anew at each doping and temperature.", "While one sign of carrier conducts, the coefficient depends on how the relaxation time changes with energy, and not on its length. The second set of values has scattering in proportion to the density of states, which in doped crystals missed measurements by more, nearly always falling short, and sometimes had the wrong sign.", "The highest power factor is sought among the dopings of 10¹⁷ to 10²¹ per cm³ that give the coefficient the carriers' own sign, and leave the Fermi level within 0.5 eV of the gap.", "Doping only moves the Fermi level in the static crystal's bands, which is crude at 10²¹ per cm³. Phonon drag and polarons are left out, and whether the crystal can be so doped or so heated isn't calculated.", "The remaining notes are on the crystal's structure and ground state.", "With spin–orbit coupling a gap in r²SCAN is usually too narrow, so it needn't be nearer the real one than the gap without."], "structure": {"cell": {"a": 5.368, "b": 7.6, "c": 7.643, "alpha": 100.68, "beta": 91.41, "gamma": 91.85}, "sites": [["Bi", "2i", 0.2477, 0.12, 0.3693], ["In", "2i", 0.2186, 0.1818, 0.8665], ["Ta", "2i", 0.2519, 0.6791, 0.8255], ["Ta", "2i", 0.2788, 0.654, 0.3196], ["O", "2i", 0.0241, 0.8347, 0.3746], ["O", "2i", 0.0694, 0.4429, 0.2918], ["O", "2i", 0.0891, 0.906, 0.8213], ["O", "2i", 0.1317, 0.6782, 0.0596], ["O", "2i", 0.3647, 0.6714, 0.5643], ["O", "2i", 0.4114, 0.4376, 0.8009], ["O", "2i", 0.4313, 0.199, 0.1037], ["O", "2i", 0.4912, 0.8877, 0.3154]], "relaxed_in": "r²SCAN", "starting_structure": "a calculated one from the Alexandria database"}, "values": {"net_doping_per_cm3": [1e+18, 1e+19, 1e+20, 1e+21], "seebeck_coefficient_microvolt_per_K": {"300 K": [-690, -492, -295, -106], "600 K": [-744, -546, -348, -148], "900 K": [-775, -577, -378, -179]}, "seebeck_coefficient_with_scattering_by_density_of_states_microvolt_per_K": {"300 K": [-626, -428, -234, -66], "600 K": [-712, -514, -317, -127], "900 K": [-758, -559, -361, -168]}, "seebeck_coefficient_by_axis_microvolt_per_K": {"best conducting": {"300 K": [-681, -483, -286, -98], "600 K": [-735, -537, -338, -138], "900 K": [-765, -566, -368, -168]}, "second": {"300 K": [-678, -480, -284, -116], "600 K": [-753, -554, -357, -162], "900 K": [-790, -591, -393, -194]}, "third": {"300 K": [-729, -531, -330, -110], "600 K": [-751, -552, -352, -145], "900 K": [-775, -576, -378, -177]}}, "conductivity_over_relaxation_time_1e18_per_ohm_m_s": {"300 K": [0.01, 0.1, 0.98, 7.9], "600 K": [0.0062, 0.062, 0.61, 5.1], "900 K": [0.0044, 0.044, 0.44, 3.8]}, "conductivity_over_relaxation_time_by_axis_1e18_per_ohm_m_s": {"best conducting": {"300 K": [0.015, 0.14, 1.4, 11], "600 K": [0.0083, 0.083, 0.82, 6.7], "900 K": [0.0057, 0.057, 0.56, 4.8]}, "second": {"300 K": [0.0097, 0.096, 0.93, 7.3], "600 K": [0.0058, 0.058, 0.57, 5.0], "900 K": [0.0044, 0.044, 0.43, 3.9]}, "third": {"300 K": [0.0061, 0.061, 0.62, 5.6], "600 K": [0.0045, 0.045, 0.44, 3.7], "900 K": [0.0032, 0.032, 0.32, 2.7]}}, "fermi_level_above_the_conduction_band_bottom_eV": {"300 K": [-0.15, -0.09, -0.03, 0.05], "600 K": [-0.36, -0.24, -0.12, 0.02], "900 K": [-0.58, -0.4, -0.22, -0.03]}, "conductivity_mass_in_electron_masses": {"300 K": [2.8, 2.8, 2.9, 3.6], "600 K": [4.5, 4.5, 4.6, 5.5], "900 K": [6.4, 6.4, 6.5, 7.4]}, "seebeck_mass_in_electron_masses": {"300 K": [4.6, 4.6, 4.5, 3.9], "600 K": [3.5, 3.5, 3.4, 3.0], "900 K": [3.0, 3.0, 2.9, 2.7]}, "highest_power_factor_over_relaxation_time_1e10_W_per_m_K2_s": {"300 K": 12, "600 K": 12, "900 K": 12}, "doping_at_that_power_factor_per_cm3": {"300 K": 4e+20, "600 K": 6e+20, "900 K": 8e+20}, "seebeck_coefficient_at_that_power_factor_microvolt_per_K": {"300 K": -180, "600 K": -198, "900 K": -196}, "gap_of_these_bands_eV": 4.29}, "ground_state": {"method": "r²SCAN", "program": "dft", "energy_above_hull_meV_per_atom": 29, "magnetic_order": "none"}, "notes_on_the_results": {"notes": ["The bands are r²SCAN's, corrected by a fit to HSE06's own levels at 37 k-points. Near the edges the fit misses a point that is left out of it by about 3 meV, on average.", "The bands have a gap of 4.29 eV, against a gap of 3.48 eV in r²SCAN with spin–orbit coupling.", "Within 0.3 eV of their bottom, the conduction bands have minima at the zone-boundary point k = (0, 0, 0.5) (one valley), at a point near k = (0.4, 0.4, 0.13) (2 valleys, 0.01 eV higher), at the zone-boundary point k = (0.5, −0.5, 0) (one valley, 0.17 eV higher) and at a point near k = (0.04, 0.35, −0.42) (2 valleys, 0.22 eV higher). Here k is in the reciprocal axes of the conventional cell. Valleys with a barrier of under 15 meV between them count as one.", "The remaining notes are on the crystal's structure and ground state.", "Without spin–orbit coupling, a wide gap in r²SCAN of an oxide of Bi is typically within about 10% of the measured edge of absorption."]}, "run_times": {"this_property": ["r²SCAN+SOC single point with band energies, 7 runs (24 atoms, 36 k-points): from 25 s (bands at 7 k-points) to 97 s (bands at 62 k-points) on 16 vCPUs, summing to 6.4 min.", "Gaussian-process model of a hybrid's correction to the bands, 3 runs: 2 s each on 4 vCPUs (Intel Xeon), summing to 6 s.", "HSE06+SOC single point with band energies, 3 runs (24 atoms, 12 k-points, light settings): from 2.2 min (bands at 9 k-points) to 3.2 min (bands at 12 k-points) on 32 vCPUs (Intel Xeon), summing to 7.8 min.", "BoltzTraP2, band interpolation and Boltzmann transport (24 atoms, 14 bands, 295 irreducible k-points): 4 s on 4 vCPUs (Intel Xeon).", "BoltzTraP2, band interpolation and search for valleys (24 atoms, 14 bands, 295 irreducible k-points): 2 s on 4 vCPUs (Intel Xeon).", "Together these used 5.8 vCPU-hours."]}}